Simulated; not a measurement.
{"formula": "Zn2Ti3O8", "space_group": "P4_332", "property": "point defect", "of": {"defect": "O vacancy", "site": ["O", "24e", 0.1071, 0.1397, 0.3911]}, "method": {"name": "r²SCAN supercell at one k-point, searched from several starting structures in PBEsol, corrected for its size, and set against HSE06's band edges", "program": "VASP 6.6.1, with our DFT code for the band edges and the permittivity, and pydefect 0.10.1 for the correction", "known_error": "Seven anion vacancies' levels were 0.6 eV from measured ones on average; formation energies were 0.5 eV off for Schottky and Frenkel pairs, nearly all in halides, and a like calculation of neutral oxygen vacancies was 0.8 eV off."}, "notes": ["Charges from +2 to 0 were calculated, in a supercell of 104 atoms whose images lie 11.8 Å apart. There, at one mean-value k-point, away from Γ, VASP relaxed seven defect structures with PBEsol, and then, with r²SCAN, the best at each charge that the defect held. A relaxation stops, often at its first step in the second functional, once it is predicted to gain under 4 meV more in the first or 8 meV in the second, and that gain is counted. One that runs out of steps may have up to 50 meV left. The size correction (after Kumagai and Oba) uses a static permittivity of 23. Of two sites it is on the one that is lowest at a charge of +2, by 0.11 eV in PBEsol. Its other charges were started only there, and on another site its levels may differ.", "In such a compound of Ti, HSE06's gap may be too wide as well as too narrow, and the levels' depths err with it. The edges' error also passes into the formation energies of charged states, and of those with a shallow or localised carrier.", "The remaining notes are on the crystal's structure and ground state.", "In a wide-gap oxide of Ti, V, Nb, Ta, Mo or W, the gap in r²SCAN is typically 0 to 15% below the measured edge of absorption, by our tests."], "caution": "Some of these results are doubtful; see the notes after them.", "structure": {"cell": {"a": 8.375}, "sites": [["Zn", "8c", 0.2565, 0.2565, 0.2565], ["Ti", "12d", 0.125, 0.3628, 0.8872], ["O", "8c", 0.3916, 0.3916, 0.3916], ["O", "24e", 0.1071, 0.1397, 0.3911]], "relaxed_in": "r²SCAN", "starting_structure": "a calculated one from the Open Quantum Materials Database"}, "values": {"host_band_gap_eV": 4.42, "stable_charges": [2, 0], "further_charges_may_be_stable": true, "transition_levels": [{"charges": "+2/0", "above_valence_band_eV": 3.46, "below_conduction_band_eV": 0.95}], "formation_energy_with_fermi_level_at_valence_band_top_eV": {"+2": -4.83, "+1": -1.2, "0": 2.09}, "formation_energy_with_fermi_level_in_mid_gap_eV": -0.42, "growth_for_these_energies": {"favours_the_defect": "most", "chemical_potentials_from_elements_at_0_K_eV": {"O": -3.38}, "in_equilibrium_with": ["elemental Zn", "solid TiO₂ from the Materials Project"]}, "opposite_growth": {"chemical_potentials_from_elements_at_0_K_eV": {"O": -1.1}, "in_equilibrium_with": ["O₂ gas at 1000 K and 1 bar"], "adds_to_formation_energy_eV": 2.27}, "capture_of_a_carrier": {"charge_before": 0, "captures": "hole", "zero_phonon_line_eV": 3.3, "relaxation_energy_eV": 1.18, "mean_phonon_energy_meV": 48, "huang_rhys_factor": 24.4, "classical_barrier_to_nonradiative_capture_eV": 0.96, "emission_peak_if_radiative_eV": 2.12, "emission_width_at_300_K_eV": 0.66}}, "ground_state": {"method": "r²SCAN", "program": "our DFT code", "energy_above_hull_meV_per_atom": 0, "magnetic_order": "none"}, "notes_on_the_results": {"notes": ["Aligned by the mean electrostatic potential, HSE06's valence-band top lies 0.75 eV below r²SCAN's, and its conduction-band bottom 0.56 eV above r²SCAN's, whose gap is 3.11 eV with the supercell's settings. Unless it is said below, a deep level stays put while those edges move, so its depth changes by that edge's shift.", "The level (+2/0) takes more than one electron at once (negative U), and there the charge +1 lies 0.17 eV higher.", "At a charge of +2, its 2 nearest Ti (at first 1.86 to 1.99 Å away) move about 0.35 Å outwards, and its nearest Zn (at first 1.95 Å away) moves about 0.6 Å outwards. At a charge of 0, its 2 nearest Ti (at first 1.86 to 1.99 Å away) move about 0.1 Å outwards, and its nearest Zn (at first 1.95 Å away) moves about 0.5 Å inwards.", "At a charge of 0 the defect can capture a hole from the valence-band top, which frees 3.30 eV. The atoms then move, by 4.0 amu^½ Å in mass-weighted distance, and give 1.18 eV to phonons, so the emission peaks at 2.12 eV. Of that relaxation, 0.30 eV is the correction for the cell's size, mostly for the ions' polarisation beyond it. The motion and its forces are only those within the cell. By the forces that set off that motion, the phonons' mean energy is 48 meV, and so the Huang–Rhys factor is 24. That makes the band 0.56 eV wide at half its height in the cold, and 0.66 eV at 300 K. The two states' parabolas cross 0.96 eV up, which is the classical barrier to capture without light. Any error in HSE06's gap passes into these energies. This capture is at the level (+1/0), 3.30 eV above the valence-band top and 1.12 eV below the conduction-band bottom. That isn't among the levels above, since the state at a charge of +1 misses being stable by 0.17 eV where it comes nearest. In that state, with one unpaired electron and 59% of the atoms' spin on one Zn and two Ti, its 2 nearest Ti (at first 1.86 to 1.99 Å away) move about 0.2 Å outwards, and its nearest Zn (at first 1.95 Å away) moves about 0.1 Å inwards. Stiff modes rule the phonons' mean energy, so the Huang–Rhys factor is a lower bound. The hole is taken from its band's edge, though by this method it first traps itself in this crystal, by 0.45 eV, which would lower the zero-phonon line by as much. In our tests in GaN, this method's emission peaks were 0.15 to 0.9 eV too low.", "No run was made at a negative charge, since the search stops where PBEsol shows no level of the defect's own for more electrons, so such a state isn't ruled out.", "O₂ is taken as no richer than at 1000 K and 1 bar, and all else is at 0 K. With the Fermi level less than 2.42 eV above the valence-band top its energy is below zero, so it would form until it had pushed the Fermi level back.", "The remaining notes are on the crystal's structure and ground state.", "Learned potentials relaxed some other structures of this formula and put them higher, and DFT didn't calculate them, so one may still be lower."]}, "run_times": {"this_property": ["Our DFT code, r²SCAN single point (52 atoms, 3×3×3 k-mesh): 46 s on 4 vCPUs (Intel Xeon Platinum 8259CL).", "Our DFT code, HSE06 single point with band energies (52 atoms, 3×3×3 k-mesh, bands at 1 k-point): 3.3 min on 32 vCPUs (AMD EPYC).", "Our DFT code, r²SCAN single point with band energies (52 atoms, 32 k-points, bands at 4 k-points): 13 s on 16 vCPUs (AMD EPYC).", "Our DFT code, r²SCAN DFPT Γ-point phonons, permittivity and Born charges with their ground state (52 atoms, 3×3×3 k-mesh, further k-points of its own for the field's response): 6.8 min on 4 vCPUs (AMD EPYC 9R45).", "pydefect, finite-size charge corrections, 13 runs: 1 to 3 s each on 4 vCPUs (Intel Xeon), summing to 26 s.", "Its runs, timed or not, include those on the perfect crystal, and any on an element, but not those behind its hull of competing phases."]}}